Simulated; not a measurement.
{"material": "amorphous SiO₂/largely crystalline HfO₂ with an oxide layer of 50% C and 50% Dy", "family": "dipole layers between amorphous silica and largely crystalline hafnia", "design": {"dopant": "Dy", "codopant": "C", "share": 50}, "added_cations_1e14_per_cm2": {"C": 3.63, "Dy": 3.63}, "method": "Learned potentials made this structure. NEP89 quenched the two films, and PET-MAD relaxed them, and then, with every mass set to 25 u, melted the middle of the stack at 5000 K, held it at 3200 K for 4.5 ps, cooled it to 1400 K in 9 ps and then to 100 K, and relaxed it. r²SCAN in our DFT code at 500 eV (PAW, Γ point, dipole correction) then relaxed it for up to 12 steps, towards 0.12 eV/Å. Atoms tagged 0 stayed where the potentials put them, and those tagged 2 moved as one body. The undoped stacks' and crystalline oxides' values were calculated beforehand in our DFT code, with the same PAW files. A threshold shift is the vacuum step of a blank, which is the same stack with a layer of HfO₂, less this stack's. The learned potential is poor for open 4f shells, so it melted Y in place of Dy, and only the DFT relaxation tells the two apart. There Dy is trivalent, with its 4f electrons held in the core, so their levels are left out of the gap. In trials with C alone, no chain of bonds joined the silica to the hafnia in 12 of 16 cells. The shift of such a cell is that of two separate faces with the oxide between them, and not of a bonded gate stack. About half of the carbon was free CO₂.", "check_against_measurements": "This method missed its check: for six elements, differences between mean shifts were 0.32 V off, where 0.25 was allowed and predicting no change gives 0.44. That supports a large change's direction, and not its size. The other quantities are unchecked. No measured shift was compared for C. Measured with Dy alone, in other stacks: about −0.25 V from a 1 nm cap, of which an unknown share reached the interface (Van Elshocht et al., Journal of Vacuum Science and Technology B 27, 209, 2009).", "limits": "There is no silicon channel, gate metal or fixed charge, and the layer was put at the interface by hand. The potentials have no explicit long-range electrostatics. PET-MAD's energies favour large dipoles more than r²SCAN's do, so it probably exaggerates differences between layers. The slab's free faces can set its gap. The melt's height is fixed by an assumed volume for each oxide, which the added thickness mostly repeats.", "note": "This is one small glass. Its step scatters from glass to glass by 0.6 to 1.2 V, depending on the layer, so only the mean of many is a prediction. A state's shares are as our DFT code divides it among the atoms, and another division would give other shares.", "caution": "Some of these results are doubtful; see the notes after them.", "zero_of_the_shifts": "The blank only adds HfO₂ to HfO₂, which should shift nothing, yet its vacuum step lies 0.26 ± 0.05 V from that of the stack with no layer, for an unknown cause. So the zero of these shifts is unsure by about that much, and those from the blank were mostly more negative than the measured ones.", "threshold_shift_of_all_cells_V": {"mean": -0.302, "standard_error": 0.087, "cells": 124, "mean_from_the_stack_with_no_layer": -0.033}, "r2SCAN": {"vacuum_step_hafnia_less_silica_eV": -0.427, "slab_gap_eV": 3.711, "highest_filled_state_shares": {"O": 0.93, "Si": 0.0, "Hf": 0.06, "Dy": 0.01, "C": 0.0}, "lowest_empty_state_shares": {"O": 0.44, "Si": 0.0, "Hf": 0.56, "Dy": 0.0, "C": 0.0}, "threshold_shift_V": -1.166, "largest_force_left_eV_per_angstrom": 0.066, "dopants": {"C": {"effective_coordination_number": 2.73, "oxygen_bond_angstrom": 1.254, "share_of_its_oxygens_on_Si": 0.0, "share_of_its_oxygens_on_Hf": 0.73}, "Dy": {"effective_coordination_number": 4.93, "oxygen_bond_angstrom": 2.251, "share_of_its_oxygens_on_Si": 0.0, "share_of_its_oxygens_on_Hf": 0.88}}, "Si_O_Si_bridges": 47, "oxygens_on_one_Si": 2, "O_O_bonds": 0}, "structure_from_the_learned_potentials": {"cell_angstrom": [10.5, 10.5, 30.0], "elements": "O O O Si O O Si O O Si Si Si O O Si Si O Si O Si O Si Si Si O O Si O Si O O O Si Si O O Si O O Si O O Si O O O O O O O O O O Si O Si Si O O Si O O O O O O O O Si O O O O O O O Hf Hf Hf Hf Hf Hf O Hf O Hf O O O O Hf O Hf O O O Hf O O Hf O O O O O O Hf Hf O O O O Hf Hf O O O O O O O O O O Hf O O O O O Hf Hf Hf Hf O Hf O Hf O O O O O Hf O O O O Dy O O C Dy O O O C O C O Dy O O C Dy O", "tags": "1001000010000011101111011111001000101000010000101111001100011000011101012112222121111112122211222211221111112121212121112122212122112222121212211111111111111111111111", "positions_angstrom": [[1.479, 10.288, 12.807], [1.394, 6.51, 7.557], [8.62, 4.161, 5.299], [0.437, 6.632, 11.177], [8.257, 10.079, 8.839], [5.277, 7.773, 5.771], [3.845, 8.242, 6.339], [9.301, 0.424, 6.738], [5.083, 8.335, 10.305], [4.896, 7.31, 9.05], [1.675, 0.043, 8.925], [8.517, 4.153, 8.427], [9.757, 8.275, 7.471], [2.667, 0.768, 7.888], [8.469, 10.006, 10.492], [7.07, 2.29, 11.168], [5.725, 2.366, 12.107], [6.628, 7.547, 6.625], [4.263, 5.956, 9.726], [2.761, 0.103, 11.876], [4.059, 2.17, 10.056], [7.527, 7.644, 12.533], [4.367, 3.67, 6.342], [4.748, 8.229, 11.9], [10.054, 10.094, 10.918], [9.91, 5.496, 11.732], [8.408, 5.008, 11.342], [0.458, 7.938, 12.163], [2.022, 5.938, 6.174], [6.277, 7.185, 8.192], [8.035, 8.624, 11.288], [3.202, 4.806, 6.208], [3.911, 0.792, 6.877], [8.727, 9.536, 7.389], [6.536, 2.62, 9.656], [3.847, 7.892, 7.943], [0.062, 9.52, 12.372], [3.892, 2.138, 5.919], [4.679, 3.568, 7.931], [0.535, 7.675, 8.277], [0.061, 2.708, 6.468], [8.063, 3.453, 11.741], [7.195, 4.681, 5.97], [7.486, 8.92, 6.557], [1.434, 8.998, 8.521], [0.747, 5.16, 5.457], [8.563, 5.405, 19.878], [3.81, 9.864, 6.096], [10.498, 7.123, 9.702], [7.698, 0.801, 11.135], [6.039, 8.225, 12.84], [3.227, 1.584, 12.412], [7.202, 4.192, 7.508], [10.064, 4.243, 6.119], [7.38, 6.118, 11.924], [3.462, 5.696, 11.13], [5.148, 2.332, 8.86], [7.341, 6.294, 5.908], [0.371, 0.977, 8.724], [4.212, 2.637, 11.595], [2.366, 0.043, 10.36], [2.702, 7.331, 5.585], [9.688, 4.899, 7.57], [8.979, 2.593, 8.544], [5.714, 4.137, 5.492], [1.871, 5.893, 11.013], [3.772, 4.196, 11.7], [8.28, 5.004, 9.743], [9.943, 1.676, 7.592], [3.957, 6.839, 12.171], [5.21, 1.019, 7.873], [3.891, 9.547, 12.324], [9.969, 0.899, 24.701], [3.696, 3.34, 14.418], [6.179, 2.043, 20.455], [1.22, 3.292, 22.685], [2.972, 4.709, 23.166], [1.22, 2.047, 24.273], [8.226, 7.291, 24.276], [9.222, 9.982, 15.48], [6.472, 4.71, 23.165], [7.981, 3.324, 20.456], [4.384, 3.2, 18.591], [1.322, 8.82, 20.482], [7.923, 6.4, 18.024], [6.704, 0.35, 19.491], [2.984, 1.954, 16.601], [8.231, 8.541, 22.693], [10.49, 7.328, 20.504], [1.221, 5.82, 22.885], [9.972, 9.956, 23.179], [1.223, 8.541, 22.692], [2.404, 2.586, 18.399], [0.948, 9.456, 18.553], [9.976, 8.588, 24.655], [2.971, 8.59, 24.649], [8.221, 2.044, 24.271], [2.969, 3.342, 24.641], [1.231, 7.002, 15.506], [8.125, 7.103, 15.923], [9.97, 3.34, 24.646], [4.72, 0.571, 22.882], [0.914, 10.127, 15.613], [2.997, 9.792, 21.118], [5.003, 0.682, 15.334], [6.071, 7.127, 20.399], [4.674, 8.42, 20.45], [1.509, 8.648, 16.774], [4.723, 5.824, 22.878], [8.469, 1.544, 19.586], [6.469, 3.341, 24.637], [3.099, 4.759, 21.051], [2.969, 9.958, 23.175], [5.494, 9.753, 16.656], [2.976, 6.147, 24.694], [6.362, 4.454, 21.081], [8.223, 0.568, 22.886], [10.047, 3.5, 20.921], [7.306, 9.171, 15.935], [5.22, 9.397, 18.709], [2.971, 0.901, 24.697], [9.527, 9.972, 13.492], [1.219, 0.569, 22.888], [4.718, 3.297, 22.682], [6.471, 9.958, 23.174], [6.291, 9.741, 21.099], [6.473, 6.147, 24.693], [2.738, 2.207, 20.471], [8.227, 3.292, 22.684], [8.224, 5.82, 22.882], [0.833, 1.909, 21.019], [4.623, 3.446, 20.583], [4.72, 2.047, 24.267], [4.724, 7.294, 24.272], [9.972, 6.146, 24.698], [9.973, 4.707, 23.17], [0.873, 6.689, 17.625], [1.223, 7.292, 24.277], [10.434, 10.441, 20.935], [6.474, 8.589, 24.646], [2.803, 7.505, 19.886], [4.722, 8.546, 22.69], [6.469, 0.901, 24.695], [9.75, 0.25, 18.658], [9.688, 8.406, 16.508], [7.172, 5.21, 15.562], [8.303, 7.516, 13.939], [8.249, 9.47, 19.143], [5.174, 2.625, 16.604], [1.633, 4.272, 18.309], [9.919, 5.819, 16.11], [2.901, 4.181, 14.248], [1.445, 5.716, 19.83], [7.529, 4.169, 18.42], [0.68, 1.675, 19.019], [2.098, 4.975, 14.052], [0.488, 6.421, 16.4], [5.046, 4.885, 16.163], [7.988, 5.328, 18.705], [6.187, 0.942, 17.588], [8.137, 7.663, 20.453], [3.397, 9.267, 16.337], [5.969, 6.953, 16.09], [6.012, 5.654, 15.941], [2.871, 0.532, 15.021], [9.246, 0.842, 16.856]]}, "structure_after_r2SCAN": {"cell_angstrom": [10.5, 10.5, 30.0], "elements": "O O O Si O O Si O O Si Si Si O O Si Si O Si O Si O Si Si Si O O Si O Si O O O Si Si O O Si O O Si O O Si O O O O O O O O O O Si O Si Si O O Si O O O O O O O O Si O O O O O O O Hf Hf Hf Hf Hf Hf O Hf O Hf O O O O Hf O Hf O O O Hf O O Hf O O O O O O Hf Hf O O O O Hf Hf O O O O O O O O O O Hf O O O O O Hf Hf Hf Hf O Hf O Hf O O O O O Hf O O O O Dy O O C Dy O O O C O C O Dy O O C Dy O", "tags": "1001000010000011101111011111001000101000010000101111001100011000011101012112222121111112122211222211221111112121212121112122212122112222121212211111111111111111111111", "positions_angstrom": [[1.449, 10.313, 12.796], [1.394, 6.51, 7.557], [8.62, 4.161, 5.299], [0.432, 6.64, 11.181], [8.257, 10.079, 8.839], [5.277, 7.773, 5.771], [3.845, 8.242, 6.339], [9.301, 0.424, 6.738], [5.064, 8.349, 10.289], [4.896, 7.31, 9.05], [1.675, 0.043, 8.925], [8.517, 4.153, 8.427], [9.757, 8.275, 7.471], [2.667, 0.768, 7.888], [8.468, 10.008, 10.488], [7.067, 2.296, 11.162], [5.715, 2.358, 12.086], [6.628, 7.547, 6.625], [4.257, 5.959, 9.717], [2.74, 0.118, 11.876], [4.053, 2.174, 10.042], [7.505, 7.658, 12.503], [4.367, 3.67, 6.342], [4.728, 8.244, 11.886], [10.058, 10.079, 10.88], [9.886, 5.519, 11.728], [8.389, 5.027, 11.338], [0.461, 7.952, 12.153], [2.022, 5.938, 6.174], [6.277, 7.185, 8.192], [8.019, 8.624, 11.249], [3.202, 4.806, 6.208], [3.911, 0.792, 6.877], [8.727, 9.536, 7.389], [6.537, 2.624, 9.646], [3.847, 7.892, 7.943], [0.044, 9.531, 12.355], [3.892, 2.138, 5.919], [4.679, 3.568, 7.931], [0.535, 7.675, 8.277], [0.061, 2.708, 6.468], [8.05, 3.469, 11.73], [7.195, 4.681, 5.97], [7.486, 8.92, 6.557], [1.434, 8.998, 8.521], [0.747, 5.16, 5.457], [8.377, 5.568, 19.827], [3.81, 9.864, 6.096], [10.503, 7.117, 9.695], [7.709, 0.813, 11.125], [6.026, 8.261, 12.806], [3.201, 1.603, 12.381], [7.202, 4.192, 7.508], [10.064, 4.243, 6.119], [7.343, 6.137, 11.88], [3.455, 5.703, 11.124], [5.148, 2.332, 8.86], [7.341, 6.294, 5.908], [0.371, 0.977, 8.724], [4.202, 2.641, 11.583], [2.355, 0.043, 10.357], [2.702, 7.331, 5.585], [9.688, 4.899, 7.57], [8.979, 2.593, 8.544], [5.714, 4.137, 5.492], [1.863, 5.895, 11.016], [3.774, 4.202, 11.679], [8.276, 5.007, 9.734], [9.943, 1.676, 7.592], [3.953, 6.847, 12.158], [5.21, 1.019, 7.873], [3.861, 9.55, 12.3], [9.805, 1.04, 24.619], [3.681, 3.323, 14.337], [6.03, 2.169, 20.384], [1.056, 3.433, 22.603], [2.808, 4.85, 23.084], [1.056, 2.187, 24.191], [8.062, 7.432, 24.194], [9.102, 9.987, 15.414], [6.308, 4.851, 23.084], [7.83, 3.454, 20.382], [4.249, 3.256, 18.497], [1.15, 8.93, 20.414], [7.71, 6.54, 17.971], [6.552, 0.476, 19.418], [2.816, 2.021, 16.516], [8.067, 8.681, 22.612], [10.297, 7.469, 20.491], [1.057, 5.96, 22.804], [9.808, 10.096, 23.097], [1.059, 8.682, 22.611], [2.258, 2.708, 18.316], [0.771, 9.558, 18.475], [9.812, 8.728, 24.573], [2.807, 8.73, 24.567], [8.057, 2.185, 24.189], [2.805, 3.483, 24.559], [1.177, 6.853, 15.664], [8.006, 7.115, 15.894], [9.806, 3.481, 24.564], [4.556, 0.712, 22.8], [0.786, 10.085, 15.549], [2.82, 9.929, 21.036], [4.848, 0.674, 15.277], [5.891, 7.241, 20.331], [4.503, 8.531, 20.391], [1.35, 8.642, 16.767], [4.559, 5.964, 22.796], [8.304, 1.689, 19.478], [6.305, 3.481, 24.555], [2.945, 4.883, 20.973], [2.805, 10.098, 23.093], [5.361, 9.779, 16.613], [2.812, 6.287, 24.612], [6.201, 4.581, 20.995], [8.059, 0.708, 22.805], [9.902, 3.647, 20.816], [7.189, 9.178, 15.894], [5.06, 9.494, 18.651], [2.807, 1.042, 24.615], [9.465, 9.996, 13.416], [1.055, 0.71, 22.806], [4.554, 3.438, 22.6], [6.307, 10.099, 23.092], [6.146, 9.849, 21.015], [6.309, 6.288, 24.611], [2.594, 2.335, 20.389], [8.063, 3.433, 22.603], [8.06, 5.961, 22.8], [0.703, 2.046, 20.939], [4.475, 3.581, 20.495], [4.556, 2.188, 24.185], [4.56, 7.434, 24.19], [9.808, 6.286, 24.616], [9.809, 4.848, 23.088], [0.577, 6.761, 17.75], [1.059, 7.433, 24.195], [10.279, 10.586, 20.846], [6.31, 8.73, 24.564], [2.612, 7.611, 19.841], [4.558, 8.686, 22.608], [6.305, 1.041, 24.613], [9.604, 0.383, 18.602], [9.584, 8.4, 16.402], [7.094, 5.228, 15.449], [8.284, 7.541, 13.893], [8.104, 9.603, 19.078], [5.006, 2.645, 16.526], [1.546, 4.413, 18.251], [9.758, 5.8, 16.179], [2.863, 4.151, 14.198], [1.239, 5.806, 19.826], [7.377, 4.307, 18.36], [0.532, 1.813, 18.942], [2.034, 4.924, 14.012], [0.325, 6.383, 16.524], [4.967, 4.867, 16.018], [7.807, 5.471, 18.661], [6.06, 0.992, 17.498], [7.955, 7.829, 20.408], [3.246, 9.281, 16.331], [5.837, 6.951, 15.939], [5.918, 5.656, 15.801], [2.71, 0.519, 15.02], [9.134, 0.862, 16.757]]}, "notes_on_the_results": {"known_limit": "Where our DFT code holds a lanthanide's 4f shell in the core, it uses pslibrary's PAW files with an added f projector. That projector was set by agreement with VASP, so a repeat in VASP isn't wholly independent. "}, "run_times": ["melt and quench of 2 cells with the learned potential PET-MAD, 64 runs (166 atoms): 3,417 to 6,874 s each on 4 vCPUs (AMD EPYC, Intel Xeon).", "r²SCAN relaxation in our DFT code, 124 runs (166 atoms): 164 to 922 s each on 16 vCPUs (AMD EPYC, Intel Xeon).", "HSE06 single point in our DFT code, 4 runs (166 atoms): 474 to 797 s each on 16 vCPUs (AMD EPYC, Intel Xeon)."]}